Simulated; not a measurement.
{"formula": "Li3V2(HPO4)2(PO4)2", "space_group": "P1", "property": "effective masses", "method": {"name": "r²SCAN+U without spin–orbit coupling or phonons, as the bare bands' conductivity masses, averaged over each edge's carriers at 300 K", "program": "The DFT code and BoltzTraP2 26.3.1"}, "notes": ["A carrier's mass is the harmonic mean over directions.", "The distance to the next band is the least at one k-point, among the states within 0.1 eV of the edge.", "A density-of-states mass is that of one band with both spins which would hold as many carriers.", "The moments are held in their order, which a real crystal may have lost at 300 K. Another order, even of nearly the same energy, can halve or double a heavy mass.", "Values are capped at 50 mₑ. A heavier mass is only rough, and the interpolation's noise can make it far too light.", "These masses can depend strongly on the U, and with the same U two codes differed by a quarter in one of our tests. Real carriers in such a crystal may hop as small polarons, which are left out.", "Coordinates of k are in the reciprocal axes of the conventional cell.", "The remaining notes are on the crystal's structure and ground state.", "In our tests on oxides, the gap in r²SCAN with a U missed measured ones by 0.5 eV on average, and was about as often too wide as too narrow.", "r²SCAN+U can choose the wrong magnetic order, or give one to a crystal that really has none."], "caution": "Some of these results are doubtful; see the notes after them.", "structure": {"cell": {"a": 4.814, "b": 7.457, "c": 7.943, "alpha": 89.33, "beta": 89.4, "gamma": 75.53}, "sites": [["Li", "1a", 0, 0, 0], ["Li", "1a", 0.2163, 0.6866, 0.2598], ["Li", "1a", 0.5094, 0.4901, 0.7627], ["V", "1a", 0.1022, 0.8538, 0.6323], ["V", "1a", 0.6168, 0.3423, 0.1341], ["H", "1a", 0.0691, 0.3625, 0.6205], ["H", "1a", 0.584, 0.8589, 0.1453], ["P", "1a", 0.2477, 0.0837, 0.2904], ["P", "1a", 0.483, 0.1105, 0.783], ["P", "1a", 0.7372, 0.5879, 0.4788], ["P", "1a", 0.984, 0.6109, 0.9771], ["O", "1a", 0.0978, 0.6561, 0.8032], ["O", "1a", 0.1547, 0.0269, 0.4629], ["O", "1a", 0.2361, 0.5005, 0.0831], ["O", "1a", 0.2686, 0.9866, 0.805], ["O", "1a", 0.3578, 0.2877, 0.6895], ["O", "1a", 0.3765, 0.8964, 0.195], ["O", "1a", 0.4593, 0.2016, 0.3049], ["O", "1a", 0.4793, 0.6959, 0.5856], ["O", "1a", 0.6024, 0.1478, 0.9523], ["O", "1a", 0.6312, 0.5401, 0.3111], ["O", "1a", 0.7476, 0.9852, 0.684], ["O", "1a", 0.7647, 0.4943, 0.9554], ["O", "1a", 0.865, 0.7909, 0.0723], ["O", "1a", 0.8585, 0.4103, 0.5846], ["O", "1a", 0.9589, 0.7045, 0.4579], ["O", "1a", 0.9933, 0.1776, 0.18]], "relaxed_in": "r²SCAN+U (U = 1 eV on V)", "starting_structure": "a calculated one from the Materials Project"}, "values": {"electron_mass_mₑ": 8.1, "electron_masses_by_direction_mₑ": {"along a": 2.9, "at 12° from [011]": 47, "at 9° from [01−1]": "over 50"}, "electron_density_of_states_mass_mₑ": 7.1, "effective_density_of_conduction_states_at_300_K_per_cm3": 4.8e+20, "conduction_bottom_at": "zone-boundary point k = (0, 0, 0.5)", "distance_to_the_next_conduction_band_of_its_spin_eV": 0.12, "distance_to_the_conduction_bottom_of_the_other_spin_eV": 0.91, "hole_mass_mₑ": 16, "hole_masses_by_direction_mₑ": {"at 4° from the normal to the bc plane": 7.6, "at 9° from b": 20, "at 8° from the normal to the ab plane": "over 50"}, "hole_density_of_states_mass_mₑ": 7.6, "effective_density_of_valence_states_at_300_K_per_cm3": 5.2e+20, "valence_top_at": "zone-boundary point k = (0, 0.5, 0.5)", "distance_to_the_next_valence_band_of_its_spin_eV": 0.03, "distance_to_the_valence_top_of_the_other_spin_eV": 1.67}, "ground_state": {"method": "r²SCAN+U", "program": "dft", "energy_above_hull_meV_per_atom": 21, "magnetic_order": "ferromagnetic", "kind_of_order_is_decided_in_this_method": false}, "notes_on_the_results": {"notes": ["Electrons, whose edge lies at the zone-boundary point k = (0, 0, 0.5): 2.90 mₑ along a, 47.3 at 12° from [011] and 220 at 9° from [01−1], with a harmonic mean of 8.11. Their density-of-states mass, that of one band with both spins which would hold as many carriers as all their valleys do, is 7.12 mₑ. At the edge's own wavevector, the next band of its spin lies 0.27 eV higher. Among the states within 0.1 eV of the edge, that vertical distance falls to about 0.12 eV. The other spin's edge lies about 0.91 eV higher.", "Holes, whose edge lies at the zone-boundary point k = (0, 0.5, 0.5): 7.57 mₑ at 4° from the normal to the bc plane, 20.5 at 9° from b and 95 at 8° from the normal to the ab plane, with a harmonic mean of 15.7. Their density-of-states mass, that of one band with both spins which would hold as many carriers as all their valleys do, is 7.58 mₑ. At the edge's own wavevector, the next band of its spin lies 0.16 eV lower. Among the states within 0.1 eV of the edge, that vertical distance falls to about 0.03 eV. The other spin's edge lies about 1.67 eV lower.", "HSE06 puts the conduction bottom at Γ, so the electrons' masses may differ from these.", "HSE06 puts the valence top at zone-boundary point k = (0, 0.5, 0), so the holes' masses may differ from these.", "The gap of these bands, 0.42 eV, is well under HSE06's, 1.74, but HSE06 can overstate the gaps of such compounds, so either may be the nearer.", "The real crystal may be a metal, without these band edges.", "The remaining notes are on the crystal's structure and ground state.", "The magnetic order is undecided, since the lowest states are too close to rank with confidence.", "The gap depends on the order: in r²SCAN+U and on the same k-points, another state, with opposed spins and no net moment, has a gap that is 0.15 eV wider."], "on_the_method": {"known_error": "We have no test on magnets or on bands as narrow as its electrons' and holes', whose masses depend strongly on the functional and the U, and whose real carriers often hop as small polarons."}}, "run_times": {"this_property": ["r²SCAN+U single point with band energies, 4 runs (27 atoms, 144 k-points, spin-polarised): from 88 s (bands at 106 k-points) to 3.7 min (bands at 320 k-points) on 16 vCPUs (Intel Xeon), summing to 10 min.", "BoltzTraP2, band interpolation and Boltzmann transport (27 atoms, 4 bands, 371 irreducible k-points): 3 s on 4 vCPUs (Intel Xeon).", "Together these used 2.7 vCPU-hours."]}}